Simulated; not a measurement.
{"formula": "Fe3Ni2Pt4", "space_group": "C2/m", "property": "magnetic moments under pressure", "method": {"name": "r²SCAN, from cells of slightly less and more volume with the shape and atoms relaxed, at 0 K", "program": "dft", "known_error": "In our tests of r²SCAN on three strongly magnetic metals, the net moment's fall with pressure was within 12% of the measured one in two of them, but three times too small in YFe₂, and in 29 crystals whose d ln m/d ln V was 1 or more, another meta-GGA found no magnetic order in half, and typically differed by a factor of two in the rest."}, "notes": ["The values leave out spin–orbit coupling.", "The remaining notes are on the crystal's structure and ground state.", "r²SCAN puts the magnetic metals Cr, Fe and Co too low in energy beside many of their compounds, so one that has been made can seem unstable, most of all where that element is among its competing phases.", "r²SCAN can give a metal moments that are too large, or that the real one lacks, and can choose the wrong order."], "values": {"log_moment_slope_with_log_volume": 0.44, "hydrostatic_bulk_modulus_GPa": 217}, "structure": {"cell": {"a": 8.291, "b": 3.833, "c": 7.949, "beta": 107.3}, "sites": [["Fe", "2a", 0, 0, 0], ["Fe", "4i", 0.3357, 0, 0.4399], ["Ni", "4i", 0.3222, 0, 0.7665], ["Pt", "4i", 0.0137, 0, 0.3349], ["Pt", "4i", 0.3352, 0, 0.1108]], "relaxed_in": "r²SCAN", "starting_structure": "a calculated one from the Alexandria database"}, "ground_state": {"method": "r²SCAN", "program": "dft", "energy_above_hull_meV_per_atom": 34, "magnetic_order": "ferromagnetic"}, "notes_on_the_results": {"notes": ["With 2% less and more volume (steps of 0.02 in ln V), and the shape and atoms relaxed, in the same magnetic order, the pressure changes by +4.55 and −4.13 GPa, which is a bulk modulus of 217 GPa. Each 1% of volume changes a by 0.40%, b by 0.33% and c by 0.32%, and the angles too.", "The integral of the spin density's size, which is 1.56 μB per atom, changes by −0.92% when squeezed and by +0.86% when stretched, so d ln m/d ln V is 0.44. The net moment changes by −0.093 and +0.083 μB per formula unit."]}, "run_times": {"this_property": ["r²SCAN relaxation in a fixed cell, 9 runs (9 atoms, 768 k-points, spin-polarised): from 27 s (2 steps) to 63 s (4 steps) on 16 vCPUs, summing to 6.4 min."]}}